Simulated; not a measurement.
{"formula": "LaY2TaO7", "space_group": "Cmcm", "property": "dielectric response", "method": {"name": "r²SCAN perturbation theory, at 0 K", "program": "dft", "known_error": "In our tests against measurements, in r²SCAN, electronic permittivities under 5, in transition metals' compounds, were typically 10% off (4 crystals), and static ones from 20 to 40 were 16% off (20, mostly measured at room temperature)."}, "notes": ["The indices and the reflectance, at normal incidence, hold well below the gap and above the vibrations, and the polarisability is by Clausius and Mossotti's relation. A single permittivity is a mean over directions, and the single index and the reflectance follow from the mean electronic permittivity. The principal indices are listed lowest first, and the birefringence is their spread.", "Tensors have x along a and y in the plane of a and b, and a Born tensor is that of the atom at its site's listed position, with a row for each direction of the field. An element's sites are numbered in the structure's order.", "The listed frequencies are harmonic, at Γ and transverse, with each degenerate set given once. Stability away from Γ wasn't calculated.", "The values leave out spin–orbit coupling.", "The remaining notes are on the crystal's structure and ground state.", "In a wide-gap oxide of Ti, V, Nb, Ta, Mo or W, the gap in r²SCAN is typically 0 to 15% below the measured edge of absorption, by our tests."], "structure": {"cell": {"a": 7.535, "b": 10.581, "c": 7.6}, "sites": [["La", "4a", 0, 0, 0], ["Y", "8g", 0.2333, 0.266, 0.25], ["Ta", "4b", 0, 0.5, 0], ["O", "4c", 0, 0.1451, 0.25], ["O", "4c", 0, 0.4384, 0.25], ["O", "4c", 0, 0.8614, 0.25], ["O", "16h", 0.1919, 0.3741, 0.5317]], "relaxed_in": "r²SCAN", "starting_structure": "a guess, made by putting other elements into another crystal's structure, and relaxing or resizing it with learned potentials"}, "values": {"static_permittivity": 28.2, "electronic_permittivity": 4.29, "ionic_permittivity": 23.9, "refractive_index": 2.07, "principal_refractive_indices": [2.055, 2.07, 2.09], "birefringence": 0.035, "reflectance_below_the_gap": 0.122, "electronic_polarisability_Å3_per_formula_unit": 18.9, "static_permittivity_tensor": [[32.6, 0, 0], [0, 23.7, 0], [0, 0, 28.3]], "electronic_permittivity_tensor": [[4.37, 0, 0], [0, 4.29, 0], [0, 0, 4.22]], "born_charges_e": [{"site": "La", "mean": 4.08, "tensor": [[4.0, 0, 0], [0, 3.72, 0.01], [0, -0.02, 4.52]]}, {"site": "Y", "mean": 3.98, "tensor": [[3.9, -0.03, 0], [0.3, 4.28, 0], [0, 0, 3.76]]}, {"site": "Ta", "mean": 6.81, "tensor": [[7.29, 0, 0], [0, 6.51, -0.43], [0, -1.03, 6.64]]}, {"site": "O1", "mean": -2.72, "tensor": [[-2.87, 0, 0], [0, -2.83, 0], [0, 0, -2.46]]}, {"site": "O2", "mean": -2.78, "tensor": [[-1.58, 0, 0], [0, -1.99, 0], [0, 0, -4.76]]}, {"site": "O3", "mean": -2.69, "tensor": [[-2.85, 0, 0], [0, -2.56, 0], [0, 0, -2.67]]}, {"site": "O4", "mean": -2.67, "tensor": [[-2.95, 1.08, -0.16], [1.03, -2.85, 0.2], [-0.29, 0.34, -2.2]]}], "infrared_active_frequencies_cm-1": [81, 83, 95, 111, 130, 140, 145, 177, 180, 200, 211, 221, 234, 250, 255, 280, 307, 309, 315, 339, 343, 363, 389, 448, 449, 468, 487, 563, 597, 627], "permittivity_that_each_adds": [1.34, 0.46, 0.08, 0.19, 5.12, 0.03, 0.0, 1.21, 2.8, 0.22, 0.23, 3.8, 0.45, 0.19, 1.93, 0.01, 0.35, 0.0, 2.15, 1.98, 0.02, 0.29, 0.03, 0.08, 0.02, 0.24, 0.31, 0.19, 0.06, 0.11], "other_optical_frequencies_cm-1": [70, 106, 119, 152, 159, 169, 179, 208, 210, 220, 229, 236, 248, 268, 313, 324, 344, 356, 362, 385, 391, 404, 427, 462, 483, 506, 519, 522, 609, 645, 680, 760, 854], "highest_polar_longitudinal_frequency_cm-1": 708}, "ground_state": {"method": "r²SCAN", "program": "dft", "energy_above_hull_meV_per_atom": 0, "magnetic_order": "none"}, "notes_on_the_results": {"notes": ["Of the 23.9 that the ions add to the mean permittivity, 5.12 comes from the vibration at 130 cm⁻¹ (kinetic energy 50% Y, 26% O and 16% La), 3.80 from that at 221 cm⁻¹ (78% O and 11% Ta) and 2.80 from that at 180 cm⁻¹ (35% Y, 33% O, 17% La and 15% Ta). The lowest vibration that adds 0.1 or more is at 81 cm⁻¹ (63% Ta and 29% La), and adds 1.34. The polar vibrations' mean frequency, weighted by what each adds and taken over inverse squares, is 163 cm⁻¹.", "The lowest optical vibration's kinetic energy is 84% La, and the highest one's 100% O.", "The structure's symmetry forbids piezoelectricity."]}, "run_times": {"this_property": ["r²SCAN DFPT Γ-point phonons, permittivity and Born charges with their ground state (22 atoms, 36 k-points, further k-points of its own for the field's response): 48 s on 16 vCPUs (AMD EPYC)."]}}